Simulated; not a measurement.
{"formula": "C12H12ClFN2O3", "space_group": "P-1", "property": "band gap", "method": {"name": "HSE06, without phonons or spin–orbit coupling, but for the values that name the coupling", "program": "dft", "known_error": ""}, "notes": ["Coordinates of k are in the reciprocal axes of the conventional cell."], "values": {"band_gap_eV": 2.87, "gap_type": "indirect", "valence_top_at": "zone-boundary point k = (0.5, −0.5, 0)", "conduction_bottom_at": "zone-boundary point k = (0, 0.5, −0.5)", "least_direct_gap_eV": 2.98, "least_direct_gap_at": "zone-boundary point k = (0.5, −0.5, 0)", "band_gap_with_spin_orbit_eV": 2.87}, "structure": {"cell": {"a": 4.221, "b": 8.924, "c": 16.353, "alpha": 96.91, "beta": 91.2, "gamma": 98.24}, "sites": [["C", "2i", 0.002, 0.2201, 0.2327], ["C", "2i", 0.0984, 0.6718, 0.453], ["C", "2i", 0.1148, 0.7817, 0.8478], ["C", "2i", 0.1346, 0.8918, 0.721], ["C", "2i", 0.2051, 0.3759, 0.8034], ["C", "2i", 0.2402, 0.4603, 0.6571], ["C", "2i", 0.3241, 0.8195, 0.469], ["C", "2i", 0.363, 0.8931, 0.8799], ["C", "2i", 0.3569, 0.4703, 0.7432], ["C", "2i", 0.3719, 0.4043, 0.8887], ["C", "2i", 0.3831, 1.0032, 0.752], ["C", "2i", 0.4981, 1.0034, 0.8323], ["H", "2i", 0.0062, 0.6953, 0.8838], ["H", "2i", 0.1058, 0.3304, 0.507], ["H", "2i", 0.1994, 0.9165, 0.4621], ["H", "2i", 0.2161, 0.5731, 0.4605], ["H", "2i", 0.3369, 0.327, 0.3278], ["H", "2i", 0.304, 0.9107, 0.1435], ["H", "2i", 0.4243, 0.8325, 0.5319], ["H", "2i", 0.3976, 0.524, 0.9143], ["H", "2i", 0.3907, 0.6301, 0.1149], ["H", "2i", 0.455, 0.8926, 0.9423], ["H", "2i", 0.5204, 0.8217, 0.4265], ["H", "2i", 0.4849, 0.0884, 0.7142], ["O", "2i", 0.0196, 0.3414, 0.6322], ["O", "2i", 0.0377, 0.7156, 0.2116], ["O", "2i", 0.3446, 0.5547, 0.6114], ["N", "2i", 0.2533, 0.3281, 0.2685], ["N", "2i", 0.3998, 0.4275, 0.2256], ["Cl", "2i", 0.155, 0.2958, 0.9596], ["F", "2i", 0.0117, 0.8897, 0.6437]], "relaxed_in": "r²SCAN+rVV10", "starting_structure": "a measured one from the Crystallography Open Database"}, "ground_state": {"method": "r²SCAN+rVV10", "program": "dft", "energy_above_hull_meV_per_atom": 325, "band_gap_eV": 2.15, "magnetic_order": "none"}, "notes_on_the_results": {"notes": ["Spin–orbit coupling doesn't change the gap in r²SCAN on this structure, and so is taken not to change HSE06's.", "The remaining notes are on the crystal's structure and ground state.", "Its volume ends 9% smaller than in the measured structure from which it began. The calculation leaves out thermal and zero-point expansion."]}, "run_times": {"this_property": ["HSE06 single point with band energies (62 atoms, 20 k-points, bands at 6 k-points): 53 s on 32 vCPUs (Intel Xeon).", "r²SCAN single point, 2 runs (62 atoms): 7 s (16 k-points) and 27 s (72 k-points) on 16 vCPUs (AMD EPYC).", "r²SCAN single point with band energies, 2 runs (62 atoms, 16 k-points): 35 s (bands at 53 k-points) and 36 s (bands at 16 k-points) on 16 vCPUs (Intel Xeon).", "r²SCAN+SOC single point with band energies (62 atoms, 16 k-points, with a search for the band edges over many further k-points): 18 s on 16 vCPUs (AMD EPYC).", "Together these used 61 vCPU-minutes.", "Of these, the runs added for a study of the band edges with spin–orbit coupling (methods run: r²SCAN, r²SCAN+SOC) used 33 vCPU-minutes.", "A calculation may also rest on runs that weren't added for it."]}}